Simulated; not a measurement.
{"formula": "C9H20Br5N", "space_group": "I-4", "property": "dielectric response", "method": {"name": "r²SCAN perturbation theory for the field, and r²SCAN+rVV10 finite displacements for the vibrations, at 0 K", "program": "dft"}, "notes": ["Harmonic stretches of bonds to H lie several per cent above the real ones.", "Any group that turns in the real crystal, and would add to the static permittivity, is held here in one orientation.", "The indices and the reflectance, at normal incidence, hold well below the gap and above the vibrations, and the polarisability is by Clausius and Mossotti's relation. A single permittivity is a mean over directions, and the single index and the reflectance follow from the mean electronic permittivity. The principal indices are listed lowest first, and the birefringence is their spread.", "Tensors have x along a and y in the plane of a and b, and a Born tensor is that of the atom at its site's listed position, with a row for each direction of the field. An element's sites are numbered in the structure's order.", "The listed frequencies are harmonic, at Γ and transverse, with each degenerate set given once. Stability away from Γ wasn't calculated.", "The static permittivity is for a cell that keeps its shape, so it leaves out any part from a piezoelectric strain.", "The remaining notes are on the crystal's structure and ground state.", "In a crystal of molecules, the gap in r²SCAN+rVV10 was typically 35 to 45% narrower than by G₀W₀ in our tests."], "caution": "Some of these results are doubtful; see the notes after them.", "values": {"static_permittivity": 4.6, "electronic_permittivity": 3.14, "ionic_permittivity": 1.46, "refractive_index": 1.77, "principal_refractive_indices": [1.754, 1.754, 1.803], "birefringence": 0.048, "reflectance_below_the_gap": 0.077, "electronic_polarisability_Å3_per_formula_unit": 39.6, "static_permittivity_tensor": [[4.43, 0, 0], [0, 4.43, 0], [0, 0, 4.93]], "electronic_permittivity_tensor": [[3.08, 0, 0], [0, 3.08, 0], [0, 0, 3.25]], "born_charges_e": [{"site": "C1", "mean": 1.09, "tensor": [[1.13, 0.03, 0], [-0.03, 1.13, 0], [0, 0, 1.0]]}, {"site": "C2", "mean": -0.04, "tensor": [[0, -0.03, 0.01], [-0.05, -0.04, -0.13], [-0.04, -0.15, -0.09]]}, {"site": "C3", "mean": 0.3, "tensor": [[0.23, 0.11, 0.13], [0.16, 0.33, 0.26], [0.16, 0.31, 0.35]]}, {"site": "H1", "mean": 0.07, "tensor": [[-0.02, -0.05, 0.03], [-0.08, 0.12, 0.02], [0.01, 0.01, 0.1]]}, {"site": "H2", "mean": 0.05, "tensor": [[0.04, -0.06, -0.07], [-0.02, 0.01, -0.02], [-0.1, -0.05, 0.08]]}, {"site": "H3", "mean": 0.02, "tensor": [[0.04, 0.12, 0.05], [0.11, 0, -0.08], [0.01, -0.06, 0.01]]}, {"site": "H4", "mean": 0.04, "tensor": [[0.02, -0.05, -0.07], [-0.05, 0.05, -0.09], [-0.07, -0.08, 0.06]]}, {"site": "H5", "mean": 0.05, "tensor": [[0.08, 0.01, 0.07], [0.01, 0.1, 0], [0.03, -0.02, -0.04]]}, {"site": "N", "mean": -0.61, "tensor": [[-0.6, 0.08, 0], [-0.08, -0.6, 0], [0, 0, -0.62]]}, {"site": "Br1", "mean": -1.93, "tensor": [[-1.8, 0.04, 0], [-0.04, -1.8, 0], [0, 0, -2.2]]}, {"site": "Br2", "mean": -0.12, "tensor": [[-0.57, 0.06, -0.02], [0.11, 0.23, -0.64], [-0.03, -0.62, -0.03]]}], "infrared_active_frequencies_cm-1": [51, 56, 68, 76, 89, 91, 101, 120, 143, 180, 185, 212, 249, 268, 354, 394, 479, 559, 628, 632, 796, 807, 894, 895, 1007, 1037, 1094, 1140, 1202, 1214, 1330, 1374, 1387, 1392, 1413, 1423, 1473, 1483, 1485, 1490, 1495, 1500, 3030, 3031, 3062, 3065, 3104, 3104, 3109, 3111, 3137, 3138], "permittivity_that_each_adds": [0.03, 0.19, 0.3, 0.19, 0.29, 0.26, 0.03, 0.01, 0.0, 0.07, 0.03, 0.0, 0.0, 0.0, 0.0, 0.0, 0.0, 0.0, 0.02, 0.01, 0.0, 0.0, 0.0, 0.0, 0.0, 0.0, 0.0, 0.0, 0.0, 0.0, 0.0, 0.0, 0.0, 0.0, 0.0, 0.0, 0.0, 0.0, 0.0, 0.0, 0.0, 0.0, 0.0, 0.0, 0.0, 0.0, 0.0, 0.0, 0.0, 0.0, 0.0, 0.0], "other_optical_frequencies_cm-1": [49, 75, 131, 147, 243, 255, 325, 392, 672, 827, 1025, 1083, 1167, 1327, 1407, 1414, 1460, 1502, 1512, 3029, 3067, 3102, 3106, 3139], "highest_polar_longitudinal_frequency_cm-1": 3138}, "structure": {"cell": {"a": 8.029, "c": 12.366}, "sites": [["C", "2a", 0, 0, 0], ["C", "8g", 0.0174, 0.2208, 0.649], ["C", "8g", 0.109, 0.1116, 0.5689], ["H", "8g", 0.0306, 0.8021, 0.39], ["H", "8g", 0.0566, 0.8503, 0.7068], ["H", "8g", 0.0619, 0.6868, 0.6097], ["H", "8g", 0.1124, 0.2878, 0.6949], ["H", "8g", 0.1782, 0.1886, 0.5122], ["N", "2b", 0, 0, 0.5], ["Br", "2c", 0, 0.5, 0.25], ["Br", "8g", 0.0116, 0.8015, 0.0928]], "relaxed_in": "r²SCAN+rVV10", "starting_structure": "a measured one from the Crystallography Open Database"}, "ground_state": {"method": "r²SCAN+rVV10", "program": "dft", "energy_above_hull_meV_per_atom": 114, "magnetic_order": "none"}, "notes_on_the_results": {"notes": ["Of the 1.46 that the ions add to the mean permittivity, 0.30 comes from the vibration at 68 cm⁻¹ (kinetic energy 47% C, 37% Br and 13% H), 0.29 from that at 89 cm⁻¹ (82% Br and 11% C) and 0.26 from that at 91 cm⁻¹ (90% Br). The lowest vibration that adds 0.1 or more is at 56 cm⁻¹ (56% C, 22% Br, 13% H and 10% N), and adds 0.19. The polar vibrations' mean frequency, weighted by what each adds and taken over inverse squares, is 78 cm⁻¹.", "The lowest optical vibration's kinetic energy is 53% C, 28% Br and 19% H, and the highest one's 91% H.", "The lowest vibration at Γ, at 49 cm⁻¹, is too near zero to tell whether the crystal would distort."], "on_the_method": {"known_error": "In our tests against measurements, in r²SCAN, electronic permittivities of main-group and closed-shell compounds were typically 4% too high (65 crystals), and static ones under 20 were 4% off (85, mostly measured at room temperature), but no tested crystal was molecular or hydrogen-bonded."}}, "run_times": {"this_property": ["r²SCAN+rVV10 finite-difference Γ-point phonons with their ground state (35 atoms, 3×3×3 k-mesh): 5.5 min on 16 vCPUs (Intel Xeon).", "r²SCAN DFPT permittivity and Born charges with their ground state (35 atoms, 3×3×3 k-mesh, further k-points of its own for the field's response): 24 s on 16 vCPUs (Intel Xeon).", "Together these used 94 vCPU-minutes."]}}